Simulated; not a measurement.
{"formula": "Y8P3S4", "space_group": "C2/m", "property": "optical response and colour of a metal", "method": {"name": "r²SCAN", "program": "dft", "known_error": "In our tests on 21 metals, its reflectance near 633 nm missed the measured one by 4 percentage points in the median, but by 19 to 28 in copper, TiN and AuAl₂, and in an earlier test by 38 in VN."}, "notes": ["The spectrum is that of independent particles, without local fields or spin–orbit coupling. The free electrons' damping isn't calculated, but taken as 0.1 eV. The transitions between bands are smeared by 0.1 eV, and their lifetimes, which would smooth peaks and dips, are left out.", "A reflectance is a flat surface's at normal incidence, and the colour is that of its mirror reflection in daylight. They and ε are means over polarisations. The film is free-standing and has that mean ε, and the sunlight is AM1.5G. The sphere is far smaller than the wavelength, and a value for a range is a mean over photon energy. The dip is the lowest clear local minimum from 390 to 750 nm, and its place is only rough.", "The lowest plasmon is taken as the first energy at which ε₁ rises through zero with an ε₂ under 2, or under 5 if that zero is sharp. The strongest peak of energy loss can lie far higher. Over 8 eV ε₁ often grazes zero, so the plasmon can be many eV wide, and another zero could have counted. Its energy hasn't been tested against measurement."], "values": {"unscreened_plasma_energy_of_free_electrons_eV": 2.96, "least_unscreened_plasma_energy_over_polarisations_eV": 2.82, "polarisation_of_plasmon_and_onset": "none, as they are those of the mean ε", "lowest_plasmon_eV": 16.97, "interband_onset_eV": null, "reflectance_percent": {"450 nm": 22, "550 nm": 22, "633 nm": 42, "650 nm": 47}, "permittivity_at_633_nm": {"ε1": -2.0, "ε2": 4.3}, "dip_in_reflectance": {"wavelength_nm": 440, "reflectance_percent": 21}, "interband_ε2": {"0.5 eV": 46, "0.75 eV": 39, "1 eV": 20, "1.25 eV": 16, "1.5 eV": 9.6, "2 eV": 4.0, "3 eV": 4.6, "5 eV": 5.7}, "plasmonic_quality_−ε1/ε2_at_633_nm": 0.47, "colour_CIELAB": {"L*": 58, "a*": 15, "b*": 5, "C*": 16}, "sunlight_absorbed_by_an_opaque_piece_percent": 51, "daylight_through_a_10_nm_film_percent": 66, "width_of_hyperbolic_range_eV": 0.0, "absorption_of_a_small_sphere_in_water_um2_per_um3": {"400 to 700 nm": 27, "700 to 1350 nm": 11}, "mean_interband_ε2_from_800_to_2500_nm": 25}, "structure": {"cell": {"a": 11.105, "b": 11.134, "c": 7.862, "beta": 134.83}, "sites": [["Y", "4g", 0, 0.247, 0], ["Y", "4h", 0, 0.2522, 0.5], ["Y", "4i", 0.2474, 0, 0.4963], ["Y", "4i", 0.2513, 0, 0.007], ["P", "2a", 0, 0, 0], ["P", "4f", 0.25, 0.25, 0.5], ["S", "2b", 0, 0.5, 0], ["S", "2d", 0, 0.5, 0.5], ["S", "4e", 0.25, 0.25, 0]], "relaxed_in": "r²SCAN", "starting_structure": "a calculated one from the Alexandria database"}, "ground_state": {"method": "r²SCAN", "program": "dft", "energy_above_hull_meV_per_atom": 17, "magnetic_order": "none"}, "notes_on_the_results": {"notes": ["The free electrons' plasma energy is 2.96 eV (3.1 at 30° from a, 2.9 along b and 2.8 at 15° from c). The mean ε₁ first rises through zero at 2.11 eV, but with an ε₂ of 3.7 that is too damped to count as a plasmon. With such a loss a zero counts only if its width is under a fifth of its energy, and this one's width is 0.59 eV. The lowest zero that is sharp, or has little loss, is the plasmon at 16.97 eV.", "Up to 8 eV, the mean ε₂ of the transitions between bands has a local peak of 6.9 at 7.2 eV. It is already over 1 at 0.3 eV, the lowest energy that is looked at, so no onset is given. A clear window, in which it stays under 1 just above the plasmon, is looked for only where the plasmon lies under 5 eV.", "At 633 nm, depending on the polarisation, the reflectance runs from 41 to 43%, a contrast of 2 points.", "Between 0.5 and 5 eV, a small sphere of it in water absorbs with its most prominent peak at 1.94 eV, where its cross-section for each volume is 44 μm² per μm³ and ε is −2.3 + 4.0i for the polarisation that absorbs most. The sphere's plasmon needs ε₁ near −3.5 and a small ε₂.", "From 7.21 eV to 7.36 eV, ε₁ is negative for one polarisation and positive for another. But to count as hyperbolic it has to be larger in size than ε₂ in both, and no such range is 0.05 eV wide. Within that stretch it comes nearest at 7.30 eV, where ε is −0.29 + 6.1i at 7° from a and 0.32 + 7.0i nearly perpendicular to the ab plane."]}, "run_times": {"this_property": ["r²SCAN single point with independent-particle optics (15 atoms, 192 k-points, 96-point k-mesh for the optics, 201 bands, k·p interpolation between the k-points): 54 s on 16 vCPUs (AMD EPYC)."]}}